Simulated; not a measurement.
{"formula": "Sc6NbO12", "space_group": "R-3", "property": "surface energy and work function", "of": {"face": "(2 1 -3 4)", "termination": "O, with Sc6NbO10 at 0.41 Å beneath it as cut"}, "method": {"name": "r²SCAN on a slab", "program": "dft", "known_error": "In our r²SCAN tests on four faces of Fe and Ni, work functions were 0.25 to 1.0 eV too low, and Fe's mean surface energy matched measurement; other magnets' are untested."}, "notes": ["The slab was started in the crystal's magnetic order, and no other was tried at the face.", "The surface stress is rough: in our test on one face of a metal, it went from 0.8 to 1.9 N/m with the mesh and the thickness.", "The cut breaks 18.0 Sc–O (2.05 to 2.65 Å) and 1.6 Nb–O (1.98 Å) bonds per nm², for the two new faces together.", "The slab is bare and stoichiometric. A learned potential (PET-OMat) chose its cut and starting positions, from which r²SCAN relaxed it, with its middle held. A reconstruction may have been missed, and no other thickness was tried.", "The remaining notes are on the crystal's structure and ground state.", "r²SCAN can give a metal moments that are too large, or that the real one lacks, and can choose the wrong order."], "caution": "Some of these results are doubtful; see the notes after them.", "values": {"surface_energy_J_per_m2": 1.14, "work_function_eV": null, "tensile_surface_stress_averaged_over_directions_N_per_m": 1.1, "outer_atoms_move_out_from_slab_middle_A": {"O": 0.27}}, "structure": {"cell": {"a": 9.28, "c": 8.731}, "sites": [["Sc", "18f", 0.0352, 0.2516, 0.642], ["Nb", "3a", 0, 0, 0], ["O", "18f", 0.0263, 0.1935, 0.8803], ["O", "18f", 0.026, 0.2146, 0.394]], "relaxed_in": "r²SCAN", "starting_structure": "a calculated one from the Alexandria database", "slab": {"atoms": 114, "thickness_A": 10.6, "surface_cell": {"a": 6.1, "b": 20.18, "gamma": 84.5}}}, "ground_state": {"method": "r²SCAN", "program": "dft", "energy_above_hull_meV_per_atom": 72, "magnetic_order": "ferromagnetic", "kind_of_order_is_decided_in_this_method": false}, "notes_on_the_results": {"notes": ["The crystal has next to no gap, but the slab has one of 0.74 eV, and its Fermi level is taken at the middle of that. So its levels are unreliable, and aren't given as values.", "By its gap, even the slab's middle seems to have lost the crystal's carriers. So the surface energy and stress may depend on the slab's thickness, and needn't be a thick crystal's.", "The remaining notes are on the crystal's structure and ground state.", "The magnetic order is undecided, since the lowest states are too close to rank with confidence.", "The ground state's Fermi level lies about 0.2 eV below a gap of about 4.0 eV, with 1 hole between them for every 19 atoms. The crystal's carriers and moments are those of holes in its anions' p bands. A functional without exact exchange spreads such holes too far, and so can a hybrid on the same symmetric structure. A real crystal would probably trap them, on single anions or in bonds between two, and not be a magnetic metal."]}, "run_times": {"this_property": ["The learned potential PET-OMat, first guess at the structure, which DFT may not use (19 atoms): 8 s on 4 vCPUs (AMD EPYC).", "The learned potential PET-OMat, screening and relaxations of candidate slabs, 6 runs: from 9 s (at most 96 atoms) to 8.4 min (at most 96 atoms, 12 faces) on 16 vCPUs (AMD EPYC), summing to 17 min.", "r²SCAN relaxation in a fixed cell, 3 runs (spin-polarised, cell with vacuum): from 1.8 min (76 atoms, 16 k-points, 11 steps) to 15 min (114 atoms, 12 k-points, 20 steps) on 16 vCPUs (AMD EPYC), summing to 25 min.", "r²SCAN single point, 6 runs (spin-polarised): from 53 s (76 atoms, 36 k-points, cell with vacuum) to 5.5 min (114 atoms, 27 k-points, cell with vacuum) on 16 vCPUs (AMD EPYC), summing to 18 min.", "r²SCAN single point with band energies, 2 runs (114 atoms, spin-polarised, cell with vacuum): 6.8 min (27 k-points, bands at 11 k-points) and 7.7 min (28 k-points, bands at 17 k-points) on 16 vCPUs (AMD EPYC).", "Together these used 20 vCPU-hours.", "These runs were for 3 cuts of its faces together."]}}